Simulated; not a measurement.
{"formula": "LiMoO2", "space_group": "C2/m", "property": "relaxed structure and formation energy", "method": {"name": "r²SCAN+U (U = 2.7 eV on Mo)", "program": "our DFT code", "known_error": "On oxides and halides with a U in our tests, it missed measured formation enthalpies by 0.03 eV per atom and volumes by 1% on average. Its competing phases and elements may have used any of our builds. Put on one zero, their energies agreed within 0.13 meV per atom in nine of ten, but about one magnetic run in fifty ended in another state."}, "notes": ["A learned potential took the relaxation's first steps, and DFT finished it. No distortion of lower symmetry was looked for, except any that an order of spins or orbitals brings, so the crystal may be unstable against one.", "The hull is built from a list of measured and predicted phases of these elements, in the same method. Most of those were relaxed by a learned potential and then loosely by DFT, which in a few left the potential's cell as it was.", "The energies of the metals with a U, and of O₂, F₂ and Cl₂, each have a shift that is fitted to measured formation enthalpies.", "The formation energy is relative to bcc Li, Mo's fitted energy and O₂'s fitted energy.", "In r²SCAN+U, our DFT code puts Mo₂O₃, of which our lists have no measured sample, 0.2 eV per Mo below a mixture of Mo and MoO₂, with the metal at its fitted energy. VASP, whose U acts on other orbitals, puts it 0.1 eV above. So the energy of a reaction in which trivalent Mo changes its valence is unsure by a few tenths of an eV per Mo, which can bear on the energy above the hull.", "Its gap is called direct or indirect in the zone of the magnetic cell, which is 4 times as large as the crystal's primitive cell and folds its bands.", "The gap in r²SCAN+U may be too narrow, but a U on Mo or W can also open a gap in a crystal that is really a metal.", "r²SCAN+U can choose the wrong magnetic order, or give one to a crystal that really has none."], "caution": "Some of these results are doubtful; see the notes after them.", "values": {"formation_energy_eV_per_atom": -2.058, "energy_above_hull_meV_per_atom": 0, "band_gap_eV": 3.54, "gap_is_direct": true, "least_direct_gap_eV": 3.54, "density_g_per_cm3": 5.53, "volume_Å3_per_atom": 10.13, "magnetic_order": "antiferromagnetic", "kind_of_order_is_decided_in_this_method": true, "net_moment_μB_per_formula_unit": 0.0, "dimensions_of_bonding": 3, "is_polar": false, "nearest_neighbours_Å": {"Mo–O": 2.14, "Li–O": 2.15}, "neighbours": {"Li": "6 O (4 at 2.15 and 2 at 2.26 Å) [LiO₆ octahedron]", "Mo": "6 O (2 at 2.14 and 4 at 2.15 Å) [MoO₆ octahedron]", "O": "3 Mo (1 at 2.14 and 2 at 2.15 Å) and 3 Li (2 at 2.15 and 1 at 2.26 Å)"}, "shortest_distances_of_other_pairs_Å": {"Li–Li": 3.01, "Mo–Mo": 3.01, "Li–Mo": 3.06}, "lowest_mixture_of_other_formulas": [{"formula": "Li11Mo12O24", "space_group": "P1", "share_of_atoms": 0.653, "formation_energy_eV_per_atom": -2.036, "structure_is_from": "the Materials Project"}, {"formula": "Li7Mo5O12", "space_group": "C2", "share_of_atoms": 0.333, "formation_energy_eV_per_atom": -2.088, "structure_is_by_analogy": true}, {"formula": "Mo", "share_of_atoms": 0.014}], "energy_above_that_mixture_meV_per_atom": -33}, "structure": {"cell": {"a": 5.376, "b": 3.006, "c": 5.342, "beta": 110.21}, "sites": [["Li", "2c", 0, 0, 0.5], ["Mo", "2b", 0, 0.5, 0], ["O", "4i", 0.2562, 0, 0.2428]], "relaxed_in": "r²SCAN+U (U = 2.7 eV on Mo)", "before_relaxation": {"source": "a calculated one from the Materials Project", "space_group": "C2/m", "cell": {"a": 10.522, "b": 3.111, "c": 4.996, "beta": 98.93}, "sites": [["Li", "2a", 0, 0, 0], ["Li", "2d", 0, 0.5, 0.5], ["Mo", "4i", 0.247, 0, 0.7835], ["O", "4i", 0.1406, 0, 0.3709], ["O", "4i", 0.3862, 0, 0.1414]]}}, "notes_on_the_results": {"notes": ["The crystal's relaxation began in space group C2/m with 8 atoms in the primitive cell, and ended within 0.03 Å of a smaller cell in that group.", "Through its 6 O, Li shares edges with 6 Li and 6 Mo, and corners with 6 Mo. Through its 6 O, Mo shares edges with 6 Li and 6 Mo, and corners with 6 Li.", "Another structure of this formula, one from the Materials Project in space group R-3m, is level with the crystal, and has nearly the same volume.", "The lowest calculated mixture of competing phases rests on the fitted energy of Mo, with which that metal's compounds are usually off by 0.1 eV for each of its atoms, and seldom by over 0.3. Alloys and other metal-rich compounds of Mo are left out in r²SCAN+U, and one of them might lower the mixture.", "In its magnetic order, a distortion shifts atoms by up to 0.08 Å, which is averaged out in the structure that is given.", "Occupations of the d shells' natural orbitals, out of 1 for each spin, with U = 2.7 eV on Mo: Mo, majority 0.98, 0.97, 0.96, 0.31, 0.30 and minority 0.26 × 2, 0.15, 0.14 × 2.", "A U works against bonds between atoms of Mo or W, and favours moments in their place. In our tests the U stretched the Mo–Mo pairs of four halides 0.6 to 0.7 Å beyond their measured lengths, which r²SCAN alone missed by 0.2 to 0.3. It stretched two other crystals' by 0.2, and left several as they were. In this crystal, atoms of Mo or W have moments, and their polyhedra share edges or faces. Not all such neighbours really bond. But if these do, their moments, their couplings and the gap may be false, and a form with shorter bonds may be more stable. An oxide may also seem much more stable than it is: of 36 with such moments, the U lowered the energy above the hull in 28, and by over 100 meV per atom in 11."]}, "run_times": {"relaxation_and_ground_state": ["Our DFT code, r²SCAN+U single point, 12 runs (8 atoms): from 10 s (128 k-points, spin-polarised) to 22 s (432 k-points, spin-polarised, light settings) on 4 vCPUs (AMD EPYC), summing to 2.9 min.", "Our DFT code, r²SCAN+U single point, 17 runs (spin-polarised): from 6 s (16 atoms, 216 k-points, light settings) to 17 s (32 atoms, 108 k-points, light settings) on 16 vCPUs (AMD EPYC), summing to 2.9 min.", "Our DFT code, r²SCAN+U search for the lowest filling of the orbitals (8 atoms, 36 k-points, spin-polarised, light settings): 67 s on 4 vCPUs (AMD EPYC).", "Our DFT code, r²SCAN+U single point (8 atoms, 128 k-points, spin-polarised): 24 s on 4 vCPUs (AMD EPYC).", "Our DFT code, r²SCAN+U relaxation, 10 runs (spin-polarised): from 6 s (8 atoms, 120 k-points, 2 steps) to 50 s (8 atoms, 600 k-points, 13 steps) on 16 vCPUs (AMD EPYC), summing to 2.9 min.", "Our DFT code, r²SCAN+U single point with band energies, 3 runs (16 atoms, 240 k-points, spin-polarised): from 12 s (bands at 45 k-points) to 21 s (bands at 203 k-points) on 16 vCPUs (AMD EPYC), summing to 45 s.", "Together these used 2.0 vCPU-hours."]}}